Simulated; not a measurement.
{"formula": "CoRh6Zn", "space_group": "C2/m", "property": "plasma frequency and Fermi velocity", "method": {"name": "r²SCAN", "program": "The DFT code and BoltzTraP2 26.3.1", "known_error": "In our tests on 28 metals, its plasma frequencies missed the measured ones by 13% in the median and were mostly too high, most of all in the magnets Fe and FeSn, at 1.7 and 2.6 times the measured."}, "notes": ["BoltzTraP2 interpolated the bands from 16472 irreducible k-points. The sums over the Fermi surface are at 300 K, without spin–orbit coupling. The plasma frequency is Drude's, unscreened. All electrons are taken to have one mean free path λ, which isn't calculated. Correlations that make electrons heavier are left out.", "These are the figures of the magnetic order that is given, and can change much with that order.", "The remaining notes are on the crystal's structure and ground state.", "r²SCAN puts the magnetic metals Cr, Fe and Co too low in energy beside many of their compounds, so one that has been made can seem unstable, most of all where that element is among its competing phases.", "r²SCAN can give a metal moments that are too large, or that the real one lacks, and can choose the wrong order."], "values": {"plasma_frequency_eV": 2.94, "rms_fermi_velocity_1e5_m_per_s": 2.32, "resistivity_times_mean_free_path_1e-16_ohm_m2": 14.6, "lowest_plasma_frequency_eV": 2.52, "highest_plasma_frequency_eV": 3.19, "resistivity_times_mean_free_path_along_best_axis_1e-16_ohm_m2": 12.5, "resistivity_times_mean_free_path_along_worst_axis_1e-16_ohm_m2": 19.7}, "structure": {"cell": {"a": 8.397, "b": 3.778, "c": 7.571, "beta": 116.82}, "sites": [["Co", "2a", 0, 0, 0], ["Rh", "4i", 0.2483, 0, 0.3729], ["Rh", "4i", 0.252, 0, 0.8777], ["Rh", "4i", 0.5, 0, 0.7534], ["Zn", "2c", 0, 0, 0.5]], "relaxed_in": "r²SCAN", "starting_structure": "a calculated one from the Alexandria database"}, "ground_state": {"method": "r²SCAN", "program": "dft", "energy_above_hull_meV_per_atom": 26, "magnetic_order": "antiferromagnetic"}, "notes_on_the_results": {"notes": ["The plasma frequency is 3.19 eV at 2° from [10−1], 3.07 along b and 2.52 at 8° from [101], with a root mean square of 2.94. On their own k-mesh, these sums have 0.82 states per eV and atom at the Fermi level.", "The resistivity times λ is 12.5 × 10⁻¹⁶ Ω m² at 7° from [10−1], 13.4 along b and 19.7 at 14° from [101], with a harmonic mean of 14.6."]}, "run_times": {"this_property": ["r²SCAN single point with band energies, 84 runs (16 atoms, 507 k-points, spin-polarised): from 44 s (bands at 111 k-points) to 1.8 min (bands at 333 k-points) on 16 vCPUs, summing to 1.7 h.", "BoltzTraP2, band interpolation and Boltzmann transport, 4 runs (16 atoms): from 7 s (28 bands, 111 irreducible k-points) to 41 s (32 bands, 2,100 irreducible k-points) on 4 vCPUs (AMD EPYC), summing to 68 s.", "BoltzTraP2, band interpolation and Boltzmann transport, 2 runs (16 atoms, 32 bands): 1.9 min (5,670 irreducible k-points) and 17 min (16,472 irreducible k-points) on 32 vCPUs.", "Together these used 38 vCPU-hours."]}}